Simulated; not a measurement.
{"formula": "PtS2", "space_group": "P-3m1", "property": "point defect", "of": {"defect": "As on S's site"}, "method": {"name": "DD-RSH-CAM supercell at one k-point, with the atoms held where r²SCAN+rVV10 left them after a search in PBEsol, and corrected for its size", "program": "VASP 6.6.1, with our DFT code for the band gap and the permittivities, our DFT code for the step to the valence-band top, and pydefect 0.10.1 for the correction", "known_error": "Four deep acceptors' levels were 0.4 to 1.2 eV deeper than measured. Any check of this hybrid's levels against measurement, here or in the notes, used r²SCAN's step from the supercell's highest filled level to the valence-band top. None was repeated with the hybrid's own step, which is used here. That step is calculated in our DFT code, and is taken to be the same in VASP."}, "notes": ["Charges from +1 to −1 were calculated, in a supercell of 54 atoms whose images lie 10.7 Å apart. There, at one mean-value k-point, away from Γ, VASP relaxed seven defect structures with PBEsol, and then, with r²SCAN+rVV10, the best at each charge that the defect held. A relaxation stops, often at its first step in the second functional, once it is predicted to gain under 4 meV more in the first or 8 meV in the second, and that gain is counted. One that runs out of steps may have up to 50 meV left. The size correction (after Kumagai and Oba) uses a static permittivity of 9.9 to 19.4 by axis.", "This method has missed carriers that trap themselves on low-spin Co in its oxides, so it may miss one on Pt here, and a level near a band edge may in truth be deeper.", "Only the nearest neighbours are listed, so longer bonds may be left out."], "caution": "Some of these results are doubtful; see the notes after them.", "structure": {"cell": {"a": 3.552, "c": 5.127}, "sites": [["Pt", "1a", 0, 0, 0], ["S", "2d", "1/3", "2/3", 0.2391]], "relaxed_in": "r²SCAN+rVV10", "starting_structure": "a measured one from the Crystallography Open Database"}, "values": {"host_band_gap_eV": 1.07, "stable_charges": [0, -1], "further_charges_may_be_stable": true, "transition_levels": [{"charges": "0/-1", "above_valence_band_eV": null, "below_conduction_band_eV": null}]}, "ground_state": {"method": "r²SCAN+rVV10", "program": "our DFT code", "energy_above_hull_meV_per_atom": 0, "magnetic_order": "none"}, "notes_on_the_results": {"notes": ["VASP then ran DD-RSH-CAM on three of the defect's structures and on the perfect cell, with the atoms held. Those are the states that were stable in r²SCAN or might become so, and the hybrid hasn't tested any other charge. The valence-band top is the perfect cell's highest level, moved by DD-RSH-CAM's own step from its k-point to the true top, and the gap of 1.1 eV is DD-RSH-CAM's by our DFT code. These values leave out spin–orbit coupling, which widens the ground state's gap by 0.05 eV. The step from the perfect cell's highest filled level to the valence-band top is 0.23 eV, by two DD-RSH-CAM runs in our DFT code on r²SCAN+rVV10's structures: the perfect supercell at its one k-point, and the crystal's own cell on a k-mesh. Having only one k-point shifts that level, usually downwards through the exact exchange, and counting the step from it cancels that error. DD-RSH-CAM's share of exact exchange falls from 100% at short range to 7% at long range, which is the inverse of the crystal's electronic permittivity, and is half way between at 0.4 Å. Where a band edge is made of d levels whose shell isn't full, DD-RSH-CAM's gap can be far too wide: by 1 to 3 eV in the monoxides from MnO to NiO (Liu et al., 2020, J. Phys.: Condens. Matter 32, 015502). In our tests it is 0.7 eV too wide in TiO₂, whose shell is empty, and in LiCoO₂, whose cobalt has no moment, it is 6.5 eV where HSE06 gives 4.2.", "A carrier is widely spread in the hybrid. In so small a cell its exchange with itself and the size correction then make its level too deep, so that isn't settled. In our tests such acceptors came out 0.15 to 0.35 eV deeper than measured.", "A charge of +1 isn't counted, since its last carriers are probably the band's own, which only so small a cell holds near the defect.", "As the Fermi level rises through the gap, the defect's charge seems to go from +1 to 0, then −1. (+1/0) isn't settled, and came out 0.04 eV above the valence-band top and 1.04 eV below the conduction-band bottom. (0/−1) isn't settled, and came out 0.31 eV above the valence-band top and 0.76 eV below the conduction-band bottom.", "At a charge of −1, it has 3 Pt at 2.50 Å, where S had 3 Pt at 2.39 Å. At a charge of 0, with one unpaired electron and 38% of the atoms' spin on three S and one As, it has 3 Pt at 2.46 Å, where S had 3 Pt at 2.39 Å. At a charge of +1, it has 3 Pt at 2.46 Å, where S had 3 Pt at 2.39 Å.", "At a charge of +1 and 0 a carrier has a wide orbital, which in so small a cell gains up to 0.13 eV too much by exchange with itself, so it may be bound that much less.", "The remaining notes are on the crystal's structure and ground state.", "At its size, the gap in r²SCAN+rVV10 is typically 20 to 40% too narrow, by our tests, and can be under half the real one."]}, "run_times": {"this_property": ["Our DFT code, r²SCAN DFPT permittivity and Born charges with their ground state (3 atoms, 450 k-points, 576-point k-mesh for the field's response in a reduced basis): 3.8 min on 4 vCPUs (Intel Xeon).", "Our DFT code, RPA@r²SCAN dielectric matrix at one q-point with its ground state (3 atoms, 9 k-points, 503 empty bands, 150 eV screening cutoff): 5 s on 4 vCPUs (Intel Xeon).", "Our DFT code, DD-RSH-CAM single point, 2 runs (3 atoms, 288 k-points): 8 to 10 s each on 16 vCPUs.", "Our DFT code, DD-RSH-CAM's screened stand-in single point with band energies (3 atoms, 288 k-points, bands at 3 k-points): 17 s on 16 vCPUs (Intel Xeon).", "Our DFT code, r²SCAN single point, 2 runs (3 atoms): 2 s (240 k-points) and 7 s (864 k-points) on 4 vCPUs (Intel Xeon).", "Our DFT code, r²SCAN single point with band energies, 4 runs (3 atoms): from 2 s (384 k-points, bands at 4 k-points) to 11 s (450 k-points, bands at 232 k-points) on 4 vCPUs, summing to 23 s.", "Our DFT code, HSE06 single point with band energies (3 atoms, 288 k-points, bands at 3 k-points): 16 s on 16 vCPUs (AMD EPYC).", "Our DFT code, HSE06 single point (3 atoms, 288 k-points): 7 s on 16 vCPUs (AMD EPYC).", "Our DFT code, r²SCAN DFPT Γ-point phonons, permittivity and Born charges with their ground state (3 atoms, 450 k-points, 576-point k-mesh for the field's response in a reduced basis): 79 s on 4 vCPUs (AMD EPYC).", "pydefect, finite-size charge corrections, 8 runs: 2 to 3 s each on 4 vCPUs (Intel Xeon), summing to 18 s.", "Our DFT code, DD-RSH-CAM single point of the perfect supercell for the step to the valence-band top (54 atoms, 1 k-point): 31 s on 16 vCPUs (Intel Xeon).", "Our DFT code, DD-RSH-CAM single point with band edges for the step to the valence-band top (3 atoms, 320 k-points): 12 s on 16 vCPUs (Intel Xeon).", "Its runs, timed or not, include those on the perfect crystal, and the semilocal search for the defect's structures."]}}